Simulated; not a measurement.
{"formula": "Hf3Au4Sn4", "space_group": "I-42m", "property": "Bader charges", "method": {"name": "r²SCAN, with Bader's analysis of the density", "program": "our DFT code", "known_error": "In our tests on over 100 crystals, our DFT code's and VASP's mean charges of an element differed by 0.01 e in the median, and by about 0.3 e at most, in perchlorates, where our DFT code's match a calculation with all the electrons."}, "notes": ["A Bader charge is not an oxidation state: in a salt it's usually smaller, and in an alloy it also counts how the atoms share the space.", "Our own script averages the atoms' charges, and gives any maximum of the density on a bond between two like atoms of a non-metal or metalloid to those atoms.", "The values leave out spin–orbit coupling.", "The remaining notes are on the crystal's structure and ground state.", "In an intermetallic compound, boride, carbide or silicide of a transition metal, the gap in r²SCAN can be too wide as well as too narrow."], "structure": {"cell": {"a": 6.422, "c": 12.789}, "sites": [["Hf", "2a", 0, 0, 0], ["Hf", "4d", 0, 0.5, 0.25], ["Au", "8i", 0.2374, 0.2374, 0.1283], ["Sn", "4c", 0, 0.5, 0], ["Sn", "4e", 0, 0, 0.2666]], "relaxed_in": "r²SCAN", "starting_structure": "a calculated one from the Open Quantum Materials Database"}, "values": {"mean_charges_e": {"Hf": 1.78, "Au": -1.55, "Sn": 0.22}, "mean_basin_volumes_Å3": {"Hf": 15.4, "Au": 28.7, "Sn": 25.7}}, "ground_state": {"method": "r²SCAN", "program": "our DFT code", "energy_above_hull_meV_per_atom": 0, "magnetic_order": "none"}, "run_times": {"this_property": ["Our DFT code, r²SCAN single point with Bader charges (11 atoms, 147 k-points): 37 s on 4 vCPUs (AMD EPYC)."]}}